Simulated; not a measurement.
{"formula": "Fe4GaAl3", "space_group": "Pmmm", "property": "Bader charges", "method": {"name": "r²SCAN, with Bader's analysis of the density", "program": "our DFT code", "known_error": "In our tests on over 100 crystals, our DFT code's and VASP's mean charges of an element differed by 0.01 e in the median, and by about 0.3 e at most, in perchlorates, where our DFT code's match a calculation with all the electrons."}, "notes": ["Sites are numbered by element in the order of the structure's list, and are given only where an element's atoms differ by 0.05 e or more.", "A Bader charge is not an oxidation state: in a salt it's usually smaller, and in an alloy it also counts how the atoms share the space.", "Our own script averages the atoms' charges, and gives any maximum of the density on a bond between two like atoms of a non-metal or metalloid to those atoms.", "Electrons between the atoms, as in an electride, count as an atom's unless the density has a maximum there.", "The remaining notes are on the crystal's structure and ground state.", "r²SCAN can give a metal moments that are too large, or that the real one lacks, and can choose the wrong order."], "caution": "The crystal's structure or ground state is in some doubt; see the notes after the results.", "structure": {"cell": {"a": 3.732, "b": 3.7, "c": 7.403}, "sites": [["Fe", "1a", 0, 0, 0], ["Fe", "1c", 0, 0, 0.5], ["Fe", "2r", 0, 0.5, 0.2508], ["Ga", "1f", 0.5, 0.5, 0], ["Al", "1h", 0.5, 0.5, 0.5], ["Al", "2s", 0.5, 0, 0.2485]], "relaxed_in": "r²SCAN", "starting_structure": "a calculated one from the Alexandria database"}, "values": {"mean_charges_e": {"Fe": -0.65, "Ga": -0.7, "Al": 1.1}, "charges_of_unlike_sites_e": {"Fe1": -0.4, "Fe2": -0.84, "Fe3": -0.68, "Al1": 0.94, "Al2": 1.18}, "mean_basin_volumes_Å3": {"Fe": 14.8, "Ga": 15.9, "Al": 9.0}}, "ground_state": {"method": "r²SCAN", "program": "our DFT code", "energy_above_hull_meV_per_atom": 0, "magnetic_order": "antiferromagnetic"}, "notes_on_the_results": {"notes": ["The remaining notes are on the crystal's structure and ground state.", "The crystal's relaxation moved far from the starting structure."]}, "run_times": {"this_property": ["Our DFT code, r²SCAN single point with Bader charges (16 atoms, 450 k-points, spin-polarised): 35 s on 16 vCPUs (Intel Xeon)."]}}